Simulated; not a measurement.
{"formula": "Ca2PdIn8", "space_group": "P4/mmm", "property": "electric field gradients and quadrupole couplings", "method": {"name": "r²SCAN", "program": "our DFT code", "known_error": "In our tests on 74 crystals, 83 quadrupole couplings of various elements lay typically 10% from the measured ones, and within 25% four times in five, though small ones can be far off."}, "notes": ["The gradients are for atoms at rest. Vzz is the tensor's principal value of largest size. A coupling is the size of eQVzz/h, for the isotope's tabulated quadrupole moment Q (Stone, IAEA, INDC(NDS)-0833, 2021). A site's number counts its element's sites in the structure's order.", "Spin–orbit coupling is left out, which can move the gradients at and beside In. In our tests it moved some heavy elements' by next to nothing, and Bi's in Bi₂Se₃ by over half.", "The gradient at Pd is what is left of large parts that cancel. In our repeats of gradients over 0.3 × 10²¹ V/m² that passed our other checks, our DFT code's and VASP's sizes differed by over a quarter at 3 of 36 sites of Pd and 12 of 55 of Pt."], "caution": "Some of these results are doubtful; see the notes after them.", "values": {"sites": {"Ca": {"Vzz_1e21_V_per_m2": 0.15, "asymmetry": 0.0, "isotope": "43Ca", "quadrupole_coupling_size_MHz": 0.147, "highest_NQR_line_MHz": 0.031}, "Pd": {"Vzz_1e21_V_per_m2": -0.77, "asymmetry": 0.0, "isotope": "105Pd", "quadrupole_coupling_size_MHz": 12.2, "highest_NQR_line_MHz": 3.67}, "In1": {"Vzz_1e21_V_per_m2": 7.07, "asymmetry": 0.46, "Vzz_axis": "at right angles to c", "isotope": "115In", "quadrupole_coupling_size_MHz": 132, "highest_NQR_line_MHz": 21.6}, "In2": {"Vzz_1e21_V_per_m2": 6.04, "asymmetry": 0.0, "Vzz_axis": "along c", "isotope": "115In", "quadrupole_coupling_size_MHz": 113, "highest_NQR_line_MHz": 18.8}, "In3": {"Vzz_1e21_V_per_m2": 13.9, "asymmetry": 0.34, "Vzz_axis": "at right angles to c", "isotope": "115In", "quadrupole_coupling_size_MHz": 259, "highest_NQR_line_MHz": 42.7}}}, "structure": {"cell": {"a": 4.704, "c": 12.14}, "sites": [["Ca", "2g", 0, 0, 0.3092], ["Pd", "1a", 0, 0, 0], ["In", "2e", 0, 0.5, 0.5], ["In", "2h", 0.5, 0.5, 0.3033], ["In", "4i", 0, 0.5, 0.1247]], "relaxed_in": "r²SCAN", "starting_structure": "a calculated one from the Alexandria database"}, "ground_state": {"method": "r²SCAN", "program": "our DFT code", "energy_above_hull_meV_per_atom": 19, "magnetic_order": "none"}, "notes_on_the_results": {"notes": ["At In1, a coarser mesh of k-points changes the gradient by 12%.", "By Löwdin's projections, In1's p orbital along the axis of Vzz holds 0.56 electrons, and the two across it 0.69 each on average; In2's p orbital along the axis of Vzz holds 0.62 electrons, and the two across it 0.73 each on average; In3's p orbital along the axis of Vzz holds 0.53 electrons, and the two across it 0.73 each on average. These counts move charge from anions to cations, so they compare only between sites with like neighbours, and to about 0.03 electron. In our tests an imbalance of under 0.2 electron followed the gradient poorly.", "At Ca and Pd, a coarser mesh of k-points may change the gradient by up to a quarter, or by 0.04 × 10²¹ V/m² where it is small."]}, "run_times": {"this_property": ["Our DFT code, r²SCAN single point with electric field gradients (11 atoms, 726 k-points): 10 s on 16 vCPUs (AMD EPYC).", "Our DFT code, r²SCAN single point with electric field gradients (11 atoms, 324 k-points): 18 s on 4 vCPUs (AMD EPYC).", "Our DFT code, r²SCAN single point (11 atoms, 324 k-points): 26 s on 4 vCPUs (AMD EPYC).", "Together these used 5.6 vCPU-minutes."]}}